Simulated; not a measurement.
{"series": "The ions of TiHX, in the gas", "what_changes": "the ligand X", "about": "These values are gathered from the members' own records, and the series may have further members that aren't given here. A pair of members is compared in the methods that have both. The methods disagree on it if two put it in opposite orders, each by more than any stated margin, and it's otherwise too close to tell if one is within that margin. Signs are counted likewise. A percentage is null where the mean size is within the margin. Agreement between methods doesn't show that they're right.", "quantities": [{"quantity": "the vertical ionisation energy, in eV", "methods_and_checks": ["Single points in PySCF, in a triple-zeta basis with diffuse functions (quadruple zeta for CCSD(T)), on ωB97X-D3(BJ) structures, with a shared spin–orbit shift and, unless the value is vertical, zero-point energy. A member may never have been made. The check that follows covers only the members that are marked as within it. On 24 measured vertical ionisation energies of transition metals' compounds (d⁰ and d¹⁰ halides and oxides, metallocenes and two carbonyls), ωB97M-V is off by a mean of 0.22 eV (2.3%), which passes the limit of 5% that was set beforehand, as do its trends."], "members": [{"member": "TiCpH (X = Cp)", "ωB97M-V": 6.68, "PBE0-D3(BJ)": 6.63, "r²SCAN-D4": 6.59, "B2GP-PLYP-D3(BJ)": 6.63, "CCSD(T)": 6.7}, {"member": "TiH2 (X = H)", "ωB97M-V": 7.67, "PBE0-D3(BJ)": 7.71, "r²SCAN-D4": 7.73, "B2GP-PLYP-D3(BJ)": 7.75, "CCSD(T)": 7.68}, {"member": "TiHF (X = F)", "ωB97M-V": 7.84, "PBE0-D3(BJ)": 7.9, "r²SCAN-D4": 7.88, "B2GP-PLYP-D3(BJ)": 7.88, "CCSD(T)": 7.85}, {"member": "TiHCl (X = Cl)", "ωB97M-V": 8.1, "PBE0-D3(BJ)": 8.08, "r²SCAN-D4": 8.02, "B2GP-PLYP-D3(BJ)": 8.11, "CCSD(T)": 8.09}], "agreement": {"margin": 0.05, "all methods": {"on_each_member's_sign": {"agree": 4, "disagree": 0}, "on_each_pair's_order": {"agree": 6, "disagree": 0}}, "PBE0-D3(BJ) against ωB97M-V": {"on_each_member's_sign": {"agree": 4, "disagree": 0}, "on_each_pair's_order": {"agree": 6, "disagree": 0}, "mean_difference": 0.0075, "mean_absolute_difference_as_percent_of_the_mean_size": 0.6, "mean_absolute_difference_in_changes_between_members_as_percent_of_their_mean_size": 8.8}, "r²SCAN-D4 against ωB97M-V": {"on_each_member's_sign": {"agree": 4, "disagree": 0}, "on_each_pair's_order": {"agree": 6, "disagree": 0}, "mean_difference": -0.0175, "mean_absolute_difference_as_percent_of_the_mean_size": 0.9, "mean_absolute_difference_in_changes_between_members_as_percent_of_their_mean_size": 12.9}, "B2GP-PLYP-D3(BJ) against ωB97M-V": {"on_each_member's_sign": {"agree": 4, "disagree": 0}, "on_each_pair's_order": {"agree": 6, "disagree": 0}, "mean_difference": 0.02, "mean_absolute_difference_as_percent_of_the_mean_size": 0.6, "mean_absolute_difference_in_changes_between_members_as_percent_of_their_mean_size": 9.5}, "CCSD(T) against ωB97M-V": {"on_each_member's_sign": {"agree": 4, "disagree": 0}, "on_each_pair's_order": {"agree": 6, "disagree": 0}, "mean_difference": 0.0075, "mean_absolute_difference_as_percent_of_the_mean_size": 0.2, "mean_absolute_difference_in_changes_between_members_as_percent_of_their_mean_size": 2.0}}}, {"quantity": "the adiabatic ionisation energy, in eV", "methods_and_checks": ["Single points in PySCF, in a triple-zeta basis with diffuse functions (quadruple zeta for CCSD(T)), on ωB97X-D3(BJ) structures, with a shared spin–orbit shift and, unless the value is vertical, zero-point energy. A member may never have been made. Each ion has the lowest form that any start reached. Other isomers weren't searched for, and may lie lower. The check that follows covers only the members that are marked as within it. On 23 measured adiabatic ionisation energies of transition metals' compounds (small oxides, carbonyls, Cp compounds and three monofluorides), ωB97M-V is off by a mean of 0.22 eV (2.9%), which passes the limit of 5% that was set beforehand, as do its trends."], "members": [{"member": "TiCpH (X = Cp)", "ωB97M-V": 6.61, "PBE0-D3(BJ)": 6.57, "r²SCAN-D4": 6.54, "B2GP-PLYP-D3(BJ)": 6.59, "CCSD(T)": 6.63}, {"member": "TiH2 (X = H)", "note": "TiH2⁺ has 1 new H–H contact at a bonding distance (0.77 Å). So this value isn't comparable with an intact ion's.", "ωB97M-V": 6.9, "PBE0-D3(BJ)": 6.86, "r²SCAN-D4": 6.9, "B2GP-PLYP-D3(BJ)": 6.82, "CCSD(T)": 7.11}, {"member": "TiHF (X = F)", "ωB97M-V": 7.61, "PBE0-D3(BJ)": 7.65, "r²SCAN-D4": 7.64, "B2GP-PLYP-D3(BJ)": 7.65, "CCSD(T)": 7.61}, {"member": "TiHCl (X = Cl)", "ωB97M-V": 7.81, "PBE0-D3(BJ)": 7.79, "r²SCAN-D4": 7.73, "B2GP-PLYP-D3(BJ)": 7.82, "CCSD(T)": 7.78}], "agreement": {"margin": 0.05, "all methods": {"on_each_member's_sign": {"agree": 4, "disagree": 0}, "on_each_pair's_order": {"agree": 6, "disagree": 0}}, "PBE0-D3(BJ) against ωB97M-V": {"on_each_member's_sign": {"agree": 4, "disagree": 0}, "on_each_pair's_order": {"agree": 6, "disagree": 0}, "mean_difference": -0.015, "mean_absolute_difference_as_percent_of_the_mean_size": 0.5, "mean_absolute_difference_in_changes_between_members_as_percent_of_their_mean_size": 6.0}, "r²SCAN-D4 against ωB97M-V": {"on_each_member's_sign": {"agree": 4, "disagree": 0}, "on_each_pair's_order": {"agree": 6, "disagree": 0}, "mean_difference": -0.03, "mean_absolute_difference_as_percent_of_the_mean_size": 0.6, "mean_absolute_difference_in_changes_between_members_as_percent_of_their_mean_size": 9.3}, "B2GP-PLYP-D3(BJ) against ωB97M-V": {"on_each_member's_sign": {"agree": 4, "disagree": 0}, "on_each_pair's_order": {"agree": 6, "disagree": 0}, "mean_difference": -0.0125, "mean_absolute_difference_as_percent_of_the_mean_size": 0.5, "mean_absolute_difference_in_changes_between_members_as_percent_of_their_mean_size": 9.0}, "CCSD(T) against ωB97M-V": {"on_each_member's_sign": {"agree": 4, "disagree": 0}, "on_each_pair's_order": {"agree": 6, "disagree": 0}, "mean_difference": 0.05, "mean_absolute_difference_as_percent_of_the_mean_size": 0.9, "mean_absolute_difference_in_changes_between_members_as_percent_of_their_mean_size": 17.2}}}, {"quantity": "the adiabatic electron affinity, in eV", "methods_and_checks": ["Single points in PySCF, in a triple-zeta basis with diffuse functions (quadruple zeta for CCSD(T)), on ωB97X-D3(BJ) structures, with a shared spin–orbit shift and, unless the value is vertical, zero-point energy. A member may never have been made. Each ion has the lowest form that any start reached. Other isomers weren't searched for, and may lie lower. The check that follows covers only the members that are marked as within it. On 36 measured adiabatic electron affinities of transition metals' compounds (mostly oxides and carbonyls, with only two halides), ωB97M-V is off by a mean of 0.20 eV (9.8%), which passes the limit of 12% that was set beforehand, as do its trends."], "members": [{"member": "TiCpH (X = Cp)", "note": "TiCpH⁻ holds its electron so weakly that more diffuse functions might bind it markedly more. The doublet of TiCpH⁻ lies too close to its quartet to be sure of its spin.", "ωB97M-V": 0.18, "PBE0-D3(BJ)": 0.36, "r²SCAN-D4": 0.5, "B2GP-PLYP-D3(BJ)": 0.21, "CCSD(T)": 0.24}, {"member": "TiH2 (X = H)", "note": "It's within the check. The doublet of TiH2⁻ lies too close to its quartet to be sure of its spin.", "ωB97M-V": 0.54, "PBE0-D3(BJ)": 0.66, "r²SCAN-D4": 0.68, "B2GP-PLYP-D3(BJ)": 0.51, "CCSD(T)": 0.59}, {"member": "TiHF (X = F)", "note": "The quartet of TiHF⁻ lies too close to its doublet to be sure of its spin. In ωB97M-V, TiHF⁻ is a mixture of spins (⟨S²⟩ is 1.05, against 0.75 for a pure doublet), and no energy is corrected for that.", "ωB97M-V": 0.67, "PBE0-D3(BJ)": 0.65, "r²SCAN-D4": 0.65, "B2GP-PLYP-D3(BJ)": 0.56, "CCSD(T)": 0.75}, {"member": "TiHCl (X = Cl)", "note": "The methods disagree on the spin of TiHCl⁻: the doublet is lower in ωB97M-V, by up to 0.10 eV. The relaxed TiHCl⁻ is taken as the quartet in every method.", "PBE0-D3(BJ)": 1.01, "r²SCAN-D4": 1.09, "B2GP-PLYP-D3(BJ)": 0.83}]}, {"quantity": "the peak of the total cross section for ionisation by electrons, in Å²", "methods_and_checks": ["The binary-encounter-Bethe (BEB) model, on PySCF's Hartree–Fock orbitals with its threshold moved to DFT's ionisation energy, or on G₀W₀'s levels from ωB97X-D3(BJ). Both have core potentials beyond Ne. On 1 measured peak cross section of a transition metal's compound, BEB on Hartree–Fock's levels is off by 0.30 Å² (2.0%), but that is too few to judge."], "members": [{"member": "TiCpH (X = Cp)", "BEB on Hartree–Fock's levels": 14.9, "BEB on G₀W₀'s levels": 16.6}, {"member": "TiH2 (X = H)", "BEB on Hartree–Fock's levels": 5.47, "BEB on G₀W₀'s levels": 5.83}, {"member": "TiHF (X = F)", "BEB on Hartree–Fock's levels": 5.14, "BEB on G₀W₀'s levels": 5.96}, {"member": "TiHCl (X = Cl)", "BEB on Hartree–Fock's levels": 7.63, "BEB on G₀W₀'s levels": 8.48}], "agreement": {"BEB on G₀W₀'s levels against BEB on Hartree–Fock's levels": {"on_each_member's_sign": {"agree": 4, "disagree": 0}, "on_each_pair's_order": {"agree": 5, "disagree": 1}, "mean_difference": 0.933, "mean_absolute_difference_as_percent_of_the_mean_size": 11.3, "mean_absolute_difference_in_changes_between_members_as_percent_of_their_mean_size": 12.9}}}, {"quantity": "the mean static electronic polarisability, in Å³", "methods_and_checks": ["ωB97M-V without its VV10 term, in PySCF, with all electrons in x2c-TZVPPall and diffuse functions. The polarisability is the electronic part alone, from the dipole in small static fields. The check that follows covers only the members that are marked as within it. On 16 measured polarisabilities (of hydrides, halides, three metallocenes and OsO4), ωB97M-V is off by a mean of 0.31 Å³ (3.6%), which passes the limit of 6% that was set beforehand, as do its trends."], "members": [{"member": "TiCpH (X = Cp)", "ωB97M-V": 14.3}, {"member": "TiH2 (X = H)", "ωB97M-V": 8.72}, {"member": "TiHF (X = F)", "ωB97M-V": 8.53}, {"member": "TiHCl (X = Cl)", "ωB97M-V": 9.46}]}]}